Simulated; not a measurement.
{"formula": "Sc2RhCu", "space_group": "Fm-3m", "property": "optical response and colour of a metal", "method": {"name": "r²SCAN", "program": "dft", "known_error": "In our tests on 21 metals, its reflectance near 633 nm missed the measured one by 4 percentage points in the median, but by 19 to 28 in copper, TiN and AuAl₂, and in an earlier test by 38 in VN."}, "notes": ["The spectrum is that of independent particles, without local fields or spin–orbit coupling. The free electrons' damping isn't calculated, but taken as 0.1 eV. The transitions between bands are smeared by 0.1 eV, and their lifetimes, which would smooth peaks and dips, are left out.", "A reflectance is a flat surface's at normal incidence, and the colour is that of its mirror reflection in daylight. They and ε are means over polarisations. The film is free-standing and has that mean ε, and the sunlight is AM1.5G. The sphere is far smaller than the wavelength, and a value for a range is a mean over photon energy. The dip is the lowest clear local minimum from 390 to 750 nm, and its place is only rough.", "r²SCAN puts the filled d bands of Cu too high, so any transitions from them begin too low, in a true metal by some tenths of an eV.", "The lowest plasmon is taken as the first energy at which ε₁ rises through zero with an ε₂ under 2, or under 5 if that zero is sharp. The strongest peak of energy loss can lie far higher. Over 8 eV ε₁ often grazes zero, so the plasmon can be many eV wide, and another zero could have counted. Its energy hasn't been tested against measurement."], "structure": {"cell": {"a": 6.451}, "sites": [["Sc", "8c", 0.25, 0.25, 0.25], ["Rh", "4a", 0, 0, 0], ["Cu", "4b", 0.5, 0.5, 0.5]], "relaxed_in": "r²SCAN", "starting_structure": "a calculated one from the Materials Project"}, "values": {"unscreened_plasma_energy_of_free_electrons_eV": 5.6, "lowest_plasmon_eV": 12.72, "interband_onset_eV": null, "reflectance_percent": {"450 nm": 31, "550 nm": 43, "633 nm": 43, "650 nm": 45}, "permittivity_at_633_nm": {"ε1": -1.2, "ε2": 8.8}, "dip_in_reflectance": {"wavelength_nm": 470, "reflectance_percent": 30}, "interband_ε2": {"0.5 eV": 98, "0.75 eV": 28, "1 eV": 16, "1.25 eV": 11, "1.5 eV": 8.1, "2 eV": 8.8, "3 eV": 8.8, "5 eV": 13}, "plasmonic_quality_−ε1/ε2_at_633_nm": 0.14, "colour_CIELAB": {"L*": 70, "a*": 0, "b*": 13, "C*": 13}, "sunlight_absorbed_by_an_opaque_piece_percent": 40, "daylight_through_a_10_nm_film_percent": 45, "absorption_of_a_small_sphere_in_water_um2_per_um3": {"400 to 700 nm": 23, "700 to 1350 nm": 8.4}, "mean_interband_ε2_from_800_to_2500_nm": 25}, "ground_state": {"method": "r²SCAN", "program": "dft", "energy_above_hull_meV_per_atom": 17, "magnetic_order": "none"}, "notes_on_the_results": {"notes": ["The mean ε₁ first rises through zero at 2.39 eV, but with an ε₂ of 7.3 that is too damped to count as a plasmon. The lowest zero that is sharp, or has little loss, is the plasmon at 12.72 eV.", "Up to 8 eV, the mean ε₂ of the transitions between bands has local peaks of 9.6 at 2.1 eV and 15 at 4.5 eV. It is already over 1 at 0.3 eV, the lowest energy that is looked at, so no onset is given. A clear window, in which it stays under 1 just above the plasmon, is looked for only where the plasmon lies under 5 eV.", "Between 0.5 and 5 eV, a small sphere of it in water absorbs with its most prominent peak at 2.36 eV, where its cross-section for each volume is 28 μm² per μm³ and ε is −0.31 + 7.5i. By 5 eV that cross-section has risen further, to 40. The sphere's plasmon needs ε₁ near −3.5 and a small ε₂.", "The remaining notes are on the crystal's structure and ground state.", "Another structure of this formula, one from Alexandria in space group Pmma, lies 16 meV per atom below the crystal."]}, "run_times": {"this_property": ["r²SCAN single point with independent-particle optics (4 atoms, 1,024 k-points, 66 bands, k·p interpolation between the k-points): 24 s on 4 vCPUs (AMD EPYC)."]}}